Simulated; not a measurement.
{"material": "amorphous SiO₂/largely crystalline HfO₂ with an oxide layer of 75% Sr and 25% Ga", "family": "dipole layers between amorphous silica and largely crystalline hafnia", "design": {"dopant": "Sr", "codopant": "Ga", "share": 25}, "added_cations_1e14_per_cm2": {"Ga": 1.81, "Sr": 5.44}, "method": "Learned potentials made this structure. NEP89 quenched the two films, and PET-MAD relaxed them, and then, with every mass set to 25 u, melted the middle of the stack at 5000 K, held it at 3200 K for 4.5 ps, cooled it to 1400 K in 9 ps and then to 100 K, and relaxed it. r²SCAN at 500 eV (PAW, Γ point, dipole correction) then relaxed it for up to 12 steps, towards 0.12 eV/Å. Atoms tagged 0 stayed where the potentials put them, and those tagged 2 moved as one body. The undoped stacks' and crystalline oxides' values were calculated beforehand in the DFT code, with the same PAW files. A threshold shift is the vacuum step of a blank, which is the same stack with a layer of HfO₂, less this stack's.", "check_against_measurements": "This method missed its check: for six elements, differences between mean shifts were 0.32 V off, where 0.25 was allowed and predicting no change gives 0.44. That supports a large change's direction, and not its size. The other quantities are unchecked. No measured shift was compared for Ga. Measured with Sr alone, in other stacks: the most negative of five caps of unknown dose (Kirsch et al., Applied Physics Letters, 2008), whose shifts were 0.25 to 0.6 V in size (Sivasubramani et al., VLSI Symposium 2007).", "limits": "There is no silicon channel, gate metal or fixed charge, and the layer was put at the interface by hand. The potentials have no explicit long-range electrostatics. PET-MAD's energies favour large dipoles more than r²SCAN's do, so it probably exaggerates differences between layers. The slab's free faces can set its gap. The melt's height is fixed by an assumed volume for each oxide, which the added thickness mostly repeats.", "note": "This is one small glass. Its step scatters from glass to glass by 0.6 to 1.2 V, depending on the layer, so only the mean of many is a prediction. A state's shares are as the DFT code divides it among the atoms, and another division would give other shares.", "zero_of_the_shifts": "The blank only adds HfO₂ to HfO₂, which should shift nothing, yet its vacuum step lies 0.26 ± 0.05 V from that of the stack with no layer, for an unknown cause. So the zero of these shifts is unsure by about that much, and those from the blank were mostly more negative than the measured ones.", "threshold_shift_of_all_cells_V": {"mean": -0.777, "standard_error": 0.074, "cells": 128, "mean_from_the_stack_with_no_layer": -0.512}, "r2SCAN": {"vacuum_step_hafnia_less_silica_eV": -2.5, "slab_gap_eV": 3.053, "highest_filled_state_shares": {"O": 0.94, "Si": 0.04, "Hf": 0.0, "Sr": 0.01, "Ga": 0.01}, "lowest_empty_state_shares": {"O": 0.42, "Si": 0.0, "Hf": 0.58, "Sr": 0.0, "Ga": 0.0}, "threshold_shift_V": 1.111, "largest_force_left_eV_per_angstrom": 0.107, "dopants": {"Ga": {"effective_coordination_number": 4.32, "oxygen_bond_angstrom": 1.89, "share_of_its_oxygens_on_Si": 0.67, "share_of_its_oxygens_on_Hf": 0.33}, "Sr": {"effective_coordination_number": 5.19, "oxygen_bond_angstrom": 2.522, "share_of_its_oxygens_on_Si": 0.55, "share_of_its_oxygens_on_Hf": 0.58}}, "Si_O_Si_bridges": 40, "oxygens_on_one_Si": 16, "O_O_bonds": 0}, "structure_from_the_learned_potentials": {"cell_angstrom": [10.5, 10.5, 29.0], "elements": "O O O Si O O Si Si O O O O O O Si O O Si Si O O O Si O O Si Si Si Si O O O Si Si O O O O O O O O O Si O Si O O O O O O Si Si Si O Si O Si O Si O O Si O Si Si O O O O O O O Hf O O O Hf O O O Hf O O O O Hf Hf Hf O Hf Hf Hf O Hf Hf O Hf O Hf Hf O O O Hf Hf O O O O O Hf O O O Hf O O O Hf Hf O Hf O Hf Hf O O O O O O O O O Hf O O O O O O O O Sr O Sr O Sr Ga O Ga O Sr O O O Sr Sr O", "tags": "00101011101100111000011000001111010101111000110011001100011111110000110021212221121112122211212111211121221221111212221222212111111222112222121211111111111111111", "positions_angstrom": [[1.993, 1.491, 8.878], [4.124, 2.274, 7.482], [1.529, 8.445, 14.013], [9.264, 4.665, 5.957], [8.655, 9.026, 10.062], [5.684, 2.677, 5.45], [4.735, 10.278, 9.601], [3.981, 4.636, 10.762], [7.761, 6.546, 15.896], [8.797, 4.752, 7.512], [6.978, 6.667, 11.304], [0.916, 5.835, 9.78], [2.145, 7.383, 7.942], [10.11, 0.345, 8.634], [6.368, 6.27, 9.904], [9.728, 7.098, 14.346], [3.425, 3.632, 9.656], [0.971, 0.713, 7.871], [4.201, 2.12, 5.876], [4.209, 0.537, 5.514], [8.827, 8.846, 5.967], [4.286, 2.611, 14.901], [10.125, 9.734, 9.905], [0.707, 1.694, 6.588], [6.186, 9.282, 5.946], [2.077, 8.446, 6.709], [9.853, 7.606, 6.277], [4.667, 9.713, 6.334], [3.251, 1.497, 14.153], [5.255, 6.581, 18.44], [4.928, 3.674, 11.704], [6.789, 4.877, 9.114], [0.854, 7.152, 8.906], [9.14, 3.415, 11.367], [7.365, 2.613, 7.581], [4.751, 5.921, 10.176], [4.688, 10.034, 7.923], [3.574, 9.517, 10.312], [1.549, 5.873, 14.692], [0.727, 8.511, 9.821], [1.747, 1.598, 14.575], [10.065, 7.369, 7.903], [2.804, 2.816, 5.303], [7.881, 3.848, 8.498], [4.877, 1.34, 10.271], [5.016, 2.022, 11.751], [1.689, 9.894, 7.314], [1.978, 3.761, 7.58], [0.675, 6.574, 12.287], [6.725, 7.519, 8.83], [3.549, 8.567, 6.034], [7.71, 10.076, 7.97], [4.242, 3.852, 15.991], [1.097, 5.348, 11.322], [2.926, 2.761, 8.449], [8.186, 3.61, 5.284], [1.425, 3.113, 6.194], [6.229, 9.765, 10.103], [9.116, 7.52, 15.801], [8.103, 4.207, 12.353], [7.299, 9.012, 9.158], [9.056, 2.011, 12.146], [3.638, 1.488, 12.574], [0.799, 7.035, 13.843], [9.304, 6.249, 5.54], [7.235, 2.443, 5.959], [7.643, 9.903, 6.36], [7.726, 0.898, 5.668], [8.732, 3.312, 9.786], [0.147, 4.062, 11.481], [0.268, 4.088, 5.624], [0.856, 7.983, 5.725], [8.251, 4.813, 23.663], [9.923, 8.256, 19.959], [1.707, 3.06, 23.287], [5.211, 3.076, 17.118], [8.249, 1.314, 23.659], [0.235, 10.062, 21.902], [9.622, 8.311, 22.189], [4.426, 1.25, 20.14], [2.705, 4.092, 16.434], [0.233, 3.063, 21.9], [6.649, 6.417, 19.816], [6.586, 8.478, 19.87], [9.459, 4.806, 20.09], [2.958, 10.068, 21.704], [6.516, 0.13, 16.577], [1.708, 10.061, 23.29], [1.708, 6.56, 23.283], [6.958, 6.561, 23.291], [10.409, 10.378, 11.32], [1.654, 3.255, 19.776], [4.374, 8.313, 22.186], [3.069, 10.242, 19.568], [3.002, 8.313, 23.656], [7.316, 10.351, 19.901], [10.07, 6.423, 18.827], [6.794, 1.753, 19.454], [6.954, 3.06, 23.288], [3.847, 8.34, 20.056], [8.672, 2.99, 19.298], [8.545, 0.506, 16.413], [0.559, 1.312, 23.716], [4.557, 4.902, 20.123], [3.002, 4.81, 23.654], [9.621, 1.311, 22.188], [10.462, 10.168, 19.045], [5.81, 8.315, 23.716], [5.484, 3.06, 21.898], [8.479, 1.261, 14.616], [8.072, 6.66, 18.542], [9.579, 4.894, 17.282], [5.157, 3.059, 19.318], [2.96, 6.563, 21.7], [3.228, 3.027, 18.75], [5.486, 6.563, 21.901], [4.369, 1.31, 22.188], [0.561, 4.814, 23.713], [1.572, 5.432, 19.339], [8.209, 10.062, 21.705], [6.957, 10.061, 23.288], [9.62, 4.812, 22.188], [8.252, 8.311, 23.661], [7.742, 4.606, 16.814], [0.561, 8.309, 23.714], [4.883, 1.036, 16.433], [3.349, 6.581, 19.21], [8.364, 2.493, 17.294], [1.492, 1.009, 19.818], [9.245, 1.118, 20.116], [8.39, 9.949, 18.342], [8.208, 6.561, 21.705], [0.236, 6.561, 21.894], [5.81, 4.811, 23.713], [2.878, 7.096, 17.293], [0.126, 2.9, 18.672], [4.373, 4.811, 22.184], [5.808, 1.311, 23.714], [2.955, 3.057, 21.701], [3.0, 1.313, 23.664], [10.485, 0.364, 17.104], [8.206, 3.065, 21.704], [2.671, 5.078, 11.624], [5.488, 10.062, 21.895], [3.853, 0.013, 17.688], [6.495, 8.282, 17.233], [7.452, 3.864, 14.994], [8.222, 10.339, 12.354], [8.517, 9.028, 15.682], [2.076, 9.781, 11.986], [2.81, 5.914, 15.954], [10.216, 7.471, 17.008], [7.793, 2.654, 13.533], [3.918, 0.171, 14.893], [6.888, 5.822, 13.459], [6.324, 1.672, 12.651], [4.662, 5.323, 15.474], [6.953, 4.297, 18.887], [0.466, 2.968, 16.221], [1.874, 9.4, 16.227], [1.631, 9.162, 18.678]]}, "structure_after_r2SCAN": {"cell_angstrom": [10.5, 10.5, 29.0], "elements": "O O O Si O O Si Si O O O O O O Si O O Si Si O O O Si O O Si Si Si Si O O O Si Si O O O O O O O O O Si O Si O O O O O O Si Si Si O Si O Si O Si O O Si O Si Si O O O O O O O Hf O O O Hf O O O Hf O O O O Hf Hf Hf O Hf Hf Hf O Hf Hf O Hf O Hf Hf O O O Hf Hf O O O O O Hf O O O Hf O O O Hf Hf O Hf O Hf Hf O O O O O O O O O Hf O O O O O O O O Sr O Sr O Sr Ga O Ga O Sr O O O Sr Sr O", "tags": "00101011101100111000011000001111010101111000110011001100011111110000110021212221121112122211212111211121221221111212221222212111111222112222121211111111111111111", "positions_angstrom": [[1.993, 1.491, 8.878], [4.124, 2.274, 7.482], [1.39, 8.146, 13.943], [9.264, 4.665, 5.957], [8.661, 9.001, 10.036], [5.684, 2.677, 5.45], [4.743, 10.261, 9.58], [3.947, 4.641, 10.764], [7.377, 6.478, 15.569], [8.797, 4.752, 7.512], [7.077, 6.677, 11.232], [0.901, 5.768, 9.688], [2.145, 7.383, 7.942], [10.11, 0.345, 8.634], [6.392, 6.273, 9.87], [9.411, 7.09, 14.058], [3.442, 3.663, 9.627], [0.971, 0.713, 7.871], [4.201, 2.12, 5.876], [4.209, 0.537, 5.514], [8.827, 8.846, 5.967], [3.912, 2.512, 14.676], [10.118, 9.735, 9.906], [0.707, 1.694, 6.588], [6.186, 9.282, 5.946], [2.077, 8.446, 6.709], [9.853, 7.606, 6.277], [4.667, 9.713, 6.334], [2.896, 1.432, 13.878], [4.814, 6.424, 18.14], [4.858, 3.645, 11.716], [6.76, 4.869, 9.09], [0.854, 7.152, 8.906], [9.108, 3.337, 11.327], [7.365, 2.613, 7.581], [4.782, 5.93, 10.284], [4.688, 10.034, 7.923], [3.623, 9.463, 10.313], [1.038, 5.575, 14.519], [0.727, 8.496, 9.832], [1.387, 1.54, 14.275], [10.065, 7.369, 7.903], [2.804, 2.816, 5.303], [7.881, 3.848, 8.498], [4.84, 1.342, 10.18], [4.873, 1.972, 11.681], [1.689, 9.894, 7.314], [1.978, 3.761, 7.58], [0.482, 6.496, 12.099], [6.69, 7.531, 8.801], [3.549, 8.567, 6.034], [7.71, 10.076, 7.97], [3.864, 3.749, 15.759], [1.026, 5.253, 11.222], [2.926, 2.761, 8.449], [8.186, 3.61, 5.284], [1.425, 3.113, 6.194], [6.243, 9.772, 10.103], [8.714, 7.473, 15.48], [8.12, 4.165, 12.347], [7.296, 9.011, 9.146], [8.835, 1.895, 11.964], [3.415, 1.462, 12.345], [0.486, 6.852, 13.676], [9.304, 6.249, 5.54], [7.235, 2.443, 5.959], [7.643, 9.903, 6.36], [7.726, 0.898, 5.668], [8.744, 3.328, 9.75], [0.15, 3.921, 11.445], [0.268, 4.088, 5.624], [0.856, 7.983, 5.725], [7.767, 4.654, 23.366], [9.447, 8.094, 19.676], [1.223, 2.901, 22.99], [4.819, 2.957, 16.88], [7.765, 1.154, 23.362], [-0.249, 9.902, 21.604], [9.138, 8.151, 21.891], [3.976, 1.08, 19.862], [2.335, 3.968, 16.22], [-0.251, 2.903, 21.603], [6.214, 6.271, 19.516], [6.132, 8.332, 19.541], [9.006, 4.663, 19.796], [2.474, 9.909, 21.407], [6.123, 0.032, 16.188], [1.224, 9.902, 22.992], [1.224, 6.4, 22.986], [6.474, 6.401, 22.994], [10.412, 10.322, 11.344], [1.204, 3.078, 19.462], [3.89, 8.154, 21.888], [2.635, 10.085, 19.272], [2.518, 8.154, 23.358], [6.855, 10.2, 19.598], [9.646, 6.262, 18.503], [6.327, 1.591, 19.147], [6.47, 2.901, 22.99], [3.405, 8.186, 19.77], [8.234, 2.839, 19.014], [8.167, 0.433, 16.186], [0.075, 1.153, 23.418], [4.059, 4.743, 19.825], [2.518, 4.651, 23.356], [9.137, 1.152, 21.891], [10.024, 10.0, 18.784], [5.326, 8.155, 23.418], [5.0, 2.901, 21.6], [8.419, 1.313, 14.481], [7.606, 6.465, 18.197], [9.175, 4.778, 16.989], [4.706, 2.908, 19.052], [2.476, 6.403, 21.402], [2.786, 2.809, 18.459], [5.002, 6.403, 21.604], [3.885, 1.151, 21.89], [0.077, 4.654, 23.416], [1.118, 5.292, 19.005], [7.725, 9.902, 21.407], [6.473, 9.902, 22.99], [9.136, 4.652, 21.891], [7.768, 8.152, 23.364], [7.317, 4.551, 16.586], [0.077, 8.149, 23.417], [4.48, 0.918, 16.155], [2.902, 6.443, 18.893], [7.9, 2.386, 17.061], [1.044, 0.845, 19.546], [8.788, 0.965, 19.825], [7.935, 9.797, 18.052], [7.724, 6.402, 21.408], [-0.248, 6.401, 21.596], [5.326, 4.652, 23.415], [2.434, 6.981, 17.002], [-0.313, 2.754, 18.355], [3.889, 4.652, 21.886], [5.324, 1.151, 23.417], [2.471, 2.897, 21.403], [2.516, 1.153, 23.366], [10.073, 0.222, 16.88], [7.722, 2.905, 21.406], [2.609, 5.077, 11.593], [5.004, 9.903, 21.598], [3.498, -0.172, 17.414], [6.051, 8.159, 16.911], [7.026, 3.767, 14.805], [8.193, 10.184, 12.35], [8.133, 8.984, 15.319], [2.037, 9.454, 11.905], [2.392, 5.778, 15.683], [9.754, 7.394, 16.736], [7.59, 2.591, 13.371], [3.514, 0.07, 14.608], [6.508, 5.647, 13.213], [6.122, 1.578, 12.636], [4.27, 5.221, 15.225], [6.504, 4.162, 18.666], [0.034, 2.92, 15.82], [1.486, 9.332, 15.992], [1.192, 8.999, 18.412]]}, "run_times": ["melt and quench of 2 cells with the learned potential PET-MAD, 64 runs (161 atoms): 2,079 to 7,228 s each on 4 vCPUs (AMD EPYC, Intel Xeon).", "r²SCAN relaxation, 128 runs (161 atoms): 100 to 903 s each on 16 vCPUs (AMD EPYC, Intel Xeon).", "HSE06 single point, 4 runs (161 atoms): 386 to 603 s each on 16 vCPUs (AMD EPYC)."]}